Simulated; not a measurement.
{"formula": "BeBr2", "space_group": "Ibam", "property": "relaxed structure and ground state", "method": {"name": "OFR2", "program": "VASP 6.6.1", "in_general": "The crystal is relaxed with density functional theory in VASP, a plane-wave PAW code, using OFR2, a meta-GGA functional that takes the density's Laplacian in place of the orbitals' kinetic energy, with spin. DFT starts from a learned potential's guess (PET-MAD or PET-OMat) where that lies near the starting structure, and from the starting structure too where the guess goes far. A few collinear magnetic orders are tried wherever a moment survives, and the relaxation keeps the starting symmetry unless such an order lowers it. All this is at 0 K, for perfectly ordered crystals, without zero-point energy, spin–orbit coupling, a Hubbard U or long-range dispersion forces. VASP gives the energies, forces and stresses, and our own optimiser moves the atoms and the cell, with the stress corrected for the finite cutoff. In our tests 14 of 17 magnets with up to four atoms gave a result, for 4 to 38 core-hours each, and most larger ones hadn't after three hours on 16 CPUs. Its stress missed its energy's slope by enough to move the volumes of elemental H, Mn and Fe by 4 to 5%, and its forces on Zr were noisy by up to 0.08 eV/Å. Two elements that it doesn't take here converged in it to energies that seem too low by over 0.1 eV per atom, and a compound could do the same.", "caveats": ["In our tests this functional took one or more elements, which it isn't run on, to energies that seem too low by over 0.1 eV per atom. A compound could do the same."]}, "structure": {"cell": {"a": 5.567, "b": 10.424, "c": 5.525}, "sites": [["Be", "4a", 0, 0, 0.25], ["Br", "8j", 0.2156, 0.1154, 0]], "relaxed_in": "OFR2", "starting_structure": "a measured one from the Crystallography Open Database", "before_relaxation": {"space_group": "Ibam", "cell": {"a": 5.569, "b": 10.405, "c": 5.543}, "sites": [["Be", "4a", 0, 0, 0.25], ["Br", "8j", 0.2142, 0.115, 0]]}}, "values": {"volume_Å3_per_atom": 26.72, "density_g_per_cm3": 3.5, "formation_energy_eV_per_atom": -1.05, "band_gap_eV": 5.46, "least_direct_gap_eV": 5.64, "magnetic_order": "none"}, "measured": ["Measured at an unlisted temperature: a = 5.569 Å, b = 10.405 Å and c = 5.543 Å (Zhurnal Neorganicheskoi Khimii 45, 1619, 2000; COD 1526850). The relaxed volume is 0.2% smaller. In the measured cell, the relaxed fractional coordinates put every atom within 0.01 Å of its measured place."], "notes_on_the_results": {"notes": ["Relaxed BeBr₂: space group Ibam, 6 atoms in the primitive cell, 26.72 Å³ per atom, 3.50 g/cm³", "Neighbours: Be has 4 Br at 2.19 Å [BeBr₄ tetrahedron, angles 102 to 114°]. Br has 2 Be at 2.19 Å (78° apart). The shortest Be–Be distance is 2.76 Å.", "The strongest bonds, judged by their lengths, form chains, and the shortest contact between those is Br–Br at 3.95 Å.", "Formation energy: −1.050 eV per atom, from hcp Be (space group P6_3/mmc) and solid Br₂ (space group Cmce).", "Magnetism: no moments survive from a start with parallel spins.", "Band gap (OFR2): 5.46 eV, indirect, from a point near k = (0.54, 0, 0) to Γ. The least direct gap is 5.64 eV, at Γ. Here k is in the reciprocal axes of the conventional cell."]}, "run_times": {"this_calculation": ["VASP, OFR2 single point (6 atoms, 32 k-points, spin-polarised, light settings): 52 s on 4 vCPUs (Intel Xeon).", "The learned potential PET-OMat, finite-difference Hessian to precondition DFT's relaxation, 2 runs (6 atoms): 9 to 10 s each on 4 vCPUs (AMD EPYC).", "VASP, OFR2 relaxation (6 atoms, 32 k-points, 5 steps): 3.0 min on 4 vCPUs (Intel Xeon).", "VASP, OFR2 relaxation (6 atoms, 128 k-points, 3 steps): 78 s on 16 vCPUs (Intel Xeon).", "VASP, OFR2 single point with band energies (6 atoms, 72 k-points, bands at 91 k-points): 89 s on 4 vCPUs (Intel Xeon).", "Together these used 44 vCPU-minutes."]}}